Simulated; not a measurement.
{"formula": "Hf2Ir5Pt", "space_group": "Pbam", "property": "optical response and colour of a metal", "method": {"name": "r²SCAN", "program": "dft", "known_error": "In our tests on 21 metals, its reflectance near 633 nm missed the measured one by 4 percentage points in the median, but by 19 to 28 in copper, TiN and AuAl₂, and in an earlier test by 38 in VN."}, "notes": ["The spectrum is that of independent particles, without local fields or spin–orbit coupling. The free electrons' damping isn't calculated, but taken as 0.1 eV. The transitions between bands are smeared by 0.1 eV, and their lifetimes, which would smooth peaks and dips, are left out.", "A reflectance is a flat surface's at normal incidence, and the colour is that of its mirror reflection in daylight. They and ε are means over polarisations. The film is free-standing and has that mean ε, and the sunlight is AM1.5G. The sphere is far smaller than the wavelength, and a value for a range is a mean over photon energy. The dip is the lowest clear local minimum from 390 to 750 nm, and its place is only rough.", "The lowest plasmon is taken as the first energy at which ε₁ rises through zero with an ε₂ under 2, or under 5 if that zero is sharp. The strongest peak of energy loss can lie far higher. Over 8 eV ε₁ often grazes zero, so the plasmon can be many eV wide, and another zero could have counted. Its energy hasn't been tested against measurement."], "values": {"unscreened_plasma_energy_of_free_electrons_eV": 4.71, "least_unscreened_plasma_energy_over_polarisations_eV": 4.28, "polarisation_of_plasmon_and_onset": "along c", "lowest_plasmon_eV": 14.02, "interband_onset_eV": null, "reflectance_percent": {"450 nm": 47, "550 nm": 47, "633 nm": 49, "650 nm": 50}, "permittivity_at_633_nm": {"ε1": 4.2, "ε2": 18}, "dip_in_reflectance": {"wavelength_nm": 470, "reflectance_percent": 44}, "interband_ε2": {"0.5 eV": 78, "0.75 eV": 31, "1 eV": 34, "1.25 eV": 35, "1.5 eV": 27, "2 eV": 18, "3 eV": 27, "5 eV": 15}, "colour_CIELAB": {"L*": 75, "a*": 1, "b*": 0, "C*": 1}, "sunlight_absorbed_by_an_opaque_piece_percent": 43, "daylight_through_a_10_nm_film_percent": 24, "width_of_hyperbolic_range_eV": 0.0, "absorption_of_a_small_sphere_in_water_um2_per_um3": {"400 to 700 nm": 9.4, "700 to 1350 nm": 4.9}, "mean_interband_ε2_from_800_to_2500_nm": 36}, "structure": {"cell": {"a": 5.579, "b": 11.167, "c": 3.957}, "sites": [["Hf", "4g", 0.2456, 0.1267, 0], ["Ir", "2b", 0, 0, 0.5], ["Ir", "4g", 0.2493, 0.3741, 0], ["Ir", "4h", 0.0023, 0.7516, 0.5], ["Pt", "2d", 0, 0.5, 0.5]], "relaxed_in": "r²SCAN", "starting_structure": "a guess, made by putting other elements into another crystal's structure, and relaxing or resizing it with learned potentials"}, "ground_state": {"method": "r²SCAN", "program": "dft", "energy_above_hull_meV_per_atom": 0, "magnetic_order": "none"}, "notes_on_the_results": {"notes": ["The free electrons' plasma energy is 4.71 eV (4.7 along a, 4.3 along b and 5.1 along c). The plasmon is given for light polarised along c, where the crystal conducts best. That polarisation's ε₁ first rises through zero at 1.78 eV, but with an ε₂ of 20 that is too damped to count as a plasmon. The lowest zero that is sharp, or has little loss, is the plasmon at 14.02 eV.", "Up to 8 eV, the mean ε₂ of the transitions between bands has local peaks of 27 at 3.1 eV and 32 at 4.0 eV. For light polarised along c, the ε₂ of the transitions between bands is already over 1 at 0.3 eV, the lowest energy that is looked at, so no onset is given. A clear window, in which it stays under 1 just above the plasmon, is looked for only where the plasmon lies under 5 eV.", "At 633 nm, depending on the polarisation, it reflects 50% along a, 50% along b and 47% along c, a contrast of 2 points by the unrounded values.", "Between 0.5 and 5 eV, a small sphere of it in water absorbs with its most prominent peak at 2.54 eV, where its cross-section for each volume is 11 μm² per μm³ and ε is 7.9 + 17i for the polarisation that absorbs most. By 5 eV that cross-section has risen further, to 33. The sphere's plasmon needs ε₁ near −3.5 and a small ε₂.", "From 0.94 eV to 1.26 eV, ε₁ is negative for one polarisation and positive for another, and that is the widest of several such stretches. But to count as hyperbolic it has to be larger in size than ε₂ in both, and no such range is 0.05 eV wide. Within that stretch it comes nearest at 1.04 eV, where ε is 7.9 + 36i along a, 5.5 + 35i along b and −10 + 41i along c."]}, "run_times": {"this_property": ["r²SCAN single point with independent-particle optics (16 atoms, 240 k-points, 120-point k-mesh for the optics, 313 bands, k·p interpolation between the k-points): 7.4 min on 4 vCPUs (AMD EPYC)."]}}